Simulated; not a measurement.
{"formula": "RbSiS3", "space_group": "P-1", "property": "spin–orbit splittings at the band edges", "method": {"name": "r²SCAN with spin–orbit coupling", "program": "dft", "known_error": "In our tests on 11 semiconductors with no atom heavier than tellurium, r²SCAN's split-off energies were typically 5% under the measured ones (in Carrier and Wei, arXiv:cond-mat/0403409), while its gaps are usually too narrow, and its spin splittings have had only one test against measurement (Sakano et al., arXiv:1205.3005)."}, "notes": ["The bands, and so the gap, were made self-consistent with spin–orbit coupling, with no atom moved.", "The crystal has an inversion, which with time reversal keeps every level twofold, so no band's spins are split.", "Coordinates of k are in the reciprocal axes of the conventional cell.", "The remaining notes are on the crystal's structure and ground state.", "The gap in r²SCAN+rVV10 is typically 20 to 30% too narrow, by our tests."], "values": {"r²SCAN_gap_without_the_coupling_eV": 2.6, "r²SCAN_gap_with_the_coupling_eV": 2.6, "valence_top_at": "near k = (0.42, 0.09, −0.5)", "conduction_bottom_at": "zone-boundary point k = (0, 0, 0.5)", "valence_spin_splitting_meV": 0, "valence_spin_splitting_coefficient_α_eV_Å": 0, "conduction_spin_splitting_meV": 0, "conduction_spin_splitting_coefficient_α_eV_Å": 0}, "structure": {"cell": {"a": 6.181, "b": 6.968, "c": 7.108, "alpha": 101.28, "beta": 107.04, "gamma": 113.15}, "sites": [["Rb", "2i", 0.2263, 0.3525, 0.1829], ["Si", "2i", 0.2184, 0.9264, 0.5073], ["S", "2i", 0.1881, 0.637, 0.6001], ["S", "2i", 0.2099, 0.2028, 0.6959], ["S", "2i", 0.3388, 0.928, 0.2544]], "relaxed_in": "r²SCAN+rVV10", "starting_structure": "a calculated one from the Alexandria database"}, "ground_state": {"method": "r²SCAN+rVV10", "program": "dft", "energy_above_hull_meV_per_atom": 66, "magnetic_order": "none"}, "notes_on_the_results": {"notes": ["Without the coupling, neither edge is a threefold level that lies clear of the other bands, so no split-off energy is given."]}, "run_times": {"this_property": ["r²SCAN single point (10 atoms, 48 k-points): 10 s on 4 vCPUs (Intel Xeon).", "r²SCAN single point (10 atoms, 150 k-points): 5 s on 16 vCPUs (AMD EPYC).", "r²SCAN single point with band energies, 2 runs (10 atoms, 48 k-points): 7 s (bands at 155 k-points) and 7 s (bands at 75 k-points) on 16 vCPUs (Intel Xeon).", "r²SCAN single point with band energies, 2 runs (10 atoms, 48 k-points): 12 s (bands at 15 k-points) and 18 s (bands at 46 k-points) on 4 vCPUs (Intel Xeon).", "r²SCAN+SOC single point with band energies (10 atoms, 48 k-points, with a search for the band edges over many further k-points): 6 s on 16 vCPUs (AMD EPYC).", "Together these used 9.3 vCPU-minutes."]}}